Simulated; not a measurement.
{"formula": "Y8GaSn2", "space_group": "C2/m", "property": "orbital make-up of the electronic states", "method": {"name": "r²SCAN, with Löwdin's projections of the states", "program": "our DFT code", "known_error": "In our tests on 61 crystals, our DFT code and VASP agreed within 0.05 eV on a centre and 1 point on a share nine times in ten, but another choice of orbitals often changes a share by 10 to 60% of itself, and typically moves a centre by 0.1 eV, or by 0.3 for an early metal's d and 0.7 for a metal's p."}, "notes": ["Our DFT code projects the states on free atoms' orbitals, made orthogonal by Löwdin's method, and our own script averages over energy, so counts and shares are approximate.", "A shell's centre is the mean energy of the middle 80% of its filled states, over all its element's atoms, and its marks are the means around their 10% and 90% points. Its count includes its share of the bonds, so a formally empty shell has one too.", "Energies are from the Fermi level, and states are counted down to −17 eV. A shell may have gaps between its marks, so its centre is a mean and needn't be a level. Weight in a distant band can pull a mark far out, and the centre too.", "Densities of states are of both spins, and are converged to about 5%, except beside narrow peaks and in dips. Those at the Fermi level are averaged over about 0.1 eV, so beside a steep edge they take in its tail.", "The rest of the states lies in shells that aren't named, such as most elements' outer s, or in no orbital, as between the atoms. Most metals' empty p shells aren't projected on, so their neighbours' counts and shares take in part of that weight.", "The d shell of Y is wide enough to take in part of the neighbours' states, so its weight in the filled states and at the Fermi level can be too high.", "These states are calculated without spin–orbit coupling, which would split Sn 5p."], "caution": "The crystal's structure or ground state is in some doubt; see the notes after the results.", "values": {"filled_shells": {"Y 4d": {"electrons_per_atom": 2.0, "centre_eV": -1.36, "lower_mark_eV": -4.3, "upper_mark_eV": -0.2}, "Ga 4s": {"electrons_per_atom": 1.2, "centre_eV": -6.45, "lower_mark_eV": -6.6, "upper_mark_eV": -4.9}, "Ga 4p": {"electrons_per_atom": 2.6, "centre_eV": -1.77, "lower_mark_eV": -3.2, "upper_mark_eV": -0.7}, "Sn 5s": {"electrons_per_atom": 1.3, "centre_eV": -7.74, "lower_mark_eV": -8.2, "upper_mark_eV": -6.5}, "Sn 5p": {"electrons_per_atom": 3.2, "centre_eV": -2.45, "lower_mark_eV": -3.6, "upper_mark_eV": -1.2}}, "states_at_the_fermi_level_per_eV_per_atom": 0.85, "mean_states_per_eV_per_atom_in_ranges_from_the_fermi_level": {"−1.5 to 0 eV": 0.78, "−0.3 to 0 eV": 0.72, "0 to 0.3 eV": 0.95, "0 to 1.5 eV": 1.05}, "shares_at_the_fermi_level_percent": {"Y 4d": 80, "Ga 4p": 6, "Sn 5p": 3, "the rest": 10}, "states_at_the_fermi_level_per_eV_per_atom_of_its_element": {"Y 4d": 0.94, "Ga 4s": 0.017, "Ga 4p": 0.52, "Sn 5s": 0.018, "Sn 5p": 0.14}}, "structure": {"cell": {"a": 19.4, "b": 5.044, "c": 6.74, "beta": 104.63}, "sites": [["Y", "4i", 0.0899, 0, 0.465], ["Y", "4i", 0.1535, 0, 1.0008], ["Y", "4i", 0.2819, 0, 0.6777], ["Y", "4i", 0.4789, 0, 0.2181], ["Ga", "2a", 0, 0, 0], ["Sn", "4i", 0.3203, 0, 0.2453]], "relaxed_in": "r²SCAN", "starting_structure": "a calculated one from the Alexandria database"}, "ground_state": {"method": "r²SCAN", "program": "our DFT code", "energy_above_hull_meV_per_atom": 121, "magnetic_order": "ferromagnetic"}, "notes_on_the_results": {"notes": ["Within 1.5 eV of the Fermi level the density of states, per eV and atom and averaged over about 0.1 eV, is highest (1.30) at +0.45 eV. Within 1.5 eV of the Fermi level it is lowest (0.29) at −1.20 eV.", "The remaining notes are on the crystal's structure and ground state.", "DFT often gives a metal weak moments that the real one lacks, so this one's may not be real."]}, "run_times": {"this_property": ["Our DFT code, r²SCAN single point with density of states (11 atoms, 294 k-points, 1,960-point k-mesh for the density of states, spin-polarised): 3.5 min on 16 vCPUs (AMD EPYC)."]}}